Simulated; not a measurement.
{"formula": "Cu2ZnSnSe4", "space_group": "I-42m", "property": "relaxed structure and ground state", "method": {"name": "revPBE+D3", "program": "dft", "in_general": "The crystal is relaxed with density functional theory in a plane-wave PAW code, using revPBE+D3, with spin. That is revPBE, a GGA functional, with the D3(BJ) correction for dispersion forces. DFT starts from a learned potential's guess (PET-MAD or PET-OMat) where that lies near the starting structure, and from the starting structure too where the guess goes far. A few collinear magnetic orders are tried wherever a moment survives, and the relaxation keeps the starting symmetry unless such an order lowers it. All this is at 0 K, for perfectly ordered crystals, without zero-point energy, spin–orbit coupling or a Hubbard U."}, "structure": {"cell": {"a": 5.645, "c": 11.315}, "sites": [["Cu", "4d", 0, 0.5, 0.25], ["Zn", "2a", 0, 0, 0], ["Sn", "2b", 0, 0, 0.5], ["Se", "8i", 0.2397, 0.2397, 0.1353]], "relaxed_in": "revPBE+D3", "starting_structure": "a calculated one from the Materials Project", "before_relaxation": {"space_group": "I-42m", "cell": {"a": 5.758, "c": 11.521}, "sites": [["Cu", "4d", 0, 0.5, 0.25], ["Zn", "2a", 0, 0, 0], ["Sn", "2b", 0, 0, 0.5], ["Se", "8i", 0.2409, 0.2409, 0.1352]]}}, "values": {"volume_Å3_per_atom": 22.54, "density_g_per_cm3": 5.78, "formation_energy_eV_per_atom": -0.272, "band_gap_eV": 0.0, "magnetic_order": "none"}, "notes_on_the_results": {"notes": ["Relaxed Cu₂ZnSnSe₄: space group I-42m, 8 atoms in the primitive cell, 22.54 Å³ per atom, 5.78 g/cm³", "Neighbours: Cu has 4 Se at 2.38 Å [CuSe₄ tetrahedron, angles 107 to 114°]. Zn has 4 Se at 2.45 Å [ZnSe₄ tetrahedron, angles 103 to 113°]. Sn has 4 Se at 2.58 Å [SnSe₄ tetrahedron]. Se has 2 Cu at 2.38 Å, 1 Zn at 2.45 Å and 1 Sn at 2.58 Å. The shortest Cu–Cu distance is 3.99 Å, Zn–Sn 3.99 Å, Cu–Zn 4.00 Å and Cu–Sn 4.00 Å.", "Formation energy: −0.272 eV per atom, from fcc Cu (space group Fm-3m), hcp Zn (space group P6_3/mmc), white Sn (space group I4_1/amd; revPBE+D3 puts this form 96 meV per atom lower than grey Sn) and trigonal Se (space group P3_121).", "Magnetism: no moments. No lower state came from starting with parallel spins.", "Band gap (revPBE+D3): none, or under 0.05 eV, as the valence and conduction bands touch or nearly do. The density of states at the Fermi level, averaged over about 0.1 eV, is under 0.02 per eV per atom."], "on_the_method": {"caveats": ["This is the stannite ordering. Neutron studies find the kesterite ordering, with Cu and Zn partly mixed."]}}, "run_times": {"this_calculation": ["revPBE+D3 single point, 5 runs (8 atoms): from 5 s (200 k-points, light settings) to 27 s (200 k-points, spin-polarised, light settings) on 4 vCPUs (AMD EPYC), summing to 79 s.", "revPBE+D3 relaxation (8 atoms, 200 k-points, 5 steps): 29 s on 4 vCPUs (AMD EPYC).", "revPBE+D3 single point with band energies, 2 runs (8 atoms, 245 k-points): 8 s (bands at 3 k-points) and 50 s (bands at 114 k-points) on 4 vCPUs (AMD EPYC).", "revPBE+D3 single point with band energies (8 atoms, 245 k-points, bands at 392 k-points): 22 s on 16 vCPUs (AMD EPYC).", "s-dftd3, D3 dispersion energies at several volumes (8 atoms): 1 s on 4 vCPUs (AMD EPYC).", "Together these used 17 vCPU-minutes."]}}